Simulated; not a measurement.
{"material": "amorphous SiO₂/largely crystalline HfO₂ with an oxide layer of 75% Y and 25% Mo", "family": "dipole layers between amorphous silica and largely crystalline hafnia", "design": {"dopant": "Y", "codopant": "Mo", "share": 25}, "added_cations_1e14_per_cm2": {"Mo": 1.81, "Y": 5.44}, "method": "Learned potentials made this structure. NEP89 quenched the two films, and PET-MAD relaxed them, and then, with every mass set to 25 u, melted the middle of the stack at 5000 K, held it at 3200 K for 4.5 ps, cooled it to 1400 K in 9 ps and then to 100 K, and relaxed it. r²SCAN at 500 eV (PAW, Γ point, dipole correction) then relaxed it for up to 12 steps, towards 0.12 eV/Å. Atoms tagged 0 stayed where the potentials put them, and those tagged 2 moved as one body. The undoped stacks' and crystalline oxides' values were calculated beforehand in the DFT code, with the same PAW files. A threshold shift is the vacuum step of a blank, which is the same stack with a layer of HfO₂, less this stack's.", "check_against_measurements": "This method missed its check: for six elements, differences between mean shifts were 0.32 V off, where 0.25 was allowed and predicting no change gives 0.44. That supports a large change's direction, and not its size. The other quantities are unchecked. No measured shift was compared for Mo. Measured with Y alone, in other stacks: −0.14 V for 0.1 nm of its oxide, and −0.22 V for 0.7 nm (Zheng et al., IEEE Transactions on Electron Devices, 2022).", "limits": "There is no silicon channel, gate metal or fixed charge, and the layer was put at the interface by hand. The potentials have no explicit long-range electrostatics. PET-MAD's energies favour large dipoles more than r²SCAN's do, so it probably exaggerates differences between layers. The slab's free faces can set its gap. The melt's height is fixed by an assumed volume for each oxide, which the added thickness mostly repeats.", "note": "This is one small glass. Its step scatters from glass to glass by 0.6 to 1.2 V, depending on the layer, so only the mean of many is a prediction. A state's shares are as the DFT code divides it among the atoms, and another division would give other shares.", "zero_of_the_shifts": "The blank only adds HfO₂ to HfO₂, which should shift nothing, yet its vacuum step lies 0.26 ± 0.05 V from that of the stack with no layer, for an unknown cause. So the zero of these shifts is unsure by about that much, and those from the blank were mostly more negative than the measured ones.", "threshold_shift_of_all_cells_V": {"mean": -0.419, "standard_error": 0.08, "cells": 128, "mean_from_the_stack_with_no_layer": -0.154}, "r2SCAN": {"vacuum_step_hafnia_less_silica_eV": -2.272, "slab_gap_eV": 1.819, "highest_filled_state_shares": {"O": 0.95, "Si": 0.04, "Hf": 0.0, "Y": 0.01, "Mo": 0.01}, "lowest_empty_state_shares": {"O": 0.36, "Si": 0.01, "Hf": 0.01, "Y": 0.02, "Mo": 0.6}, "threshold_shift_V": 0.495, "largest_force_left_eV_per_angstrom": 1.437, "dopants": {"Mo": {"effective_coordination_number": 4.11, "oxygen_bond_angstrom": 1.793, "share_of_its_oxygens_on_Si": 0.33, "share_of_its_oxygens_on_Hf": 0.33}, "Y": {"effective_coordination_number": 5.04, "oxygen_bond_angstrom": 2.231, "share_of_its_oxygens_on_Si": 0.36, "share_of_its_oxygens_on_Hf": 0.57}}, "Si_O_Si_bridges": 42, "oxygens_on_one_Si": 12, "O_O_bonds": 0}, "structure_from_the_learned_potentials": {"cell_angstrom": [10.5, 10.5, 30.0], "elements": "O O Si O Si Si Si O O O O Si O O O O O O O Si O Si O Si O Si Si O O Si O Si O O O O O Si O O Si O Si Si O O Si O O O O Si Si O O O Si O Si O O O O O O O O Si O Si Si O O O O O Hf O O Hf Hf Hf O O Hf O O O O O Hf O O Hf Hf Hf Hf O O O O O Hf O Hf O O O Hf O O O O O O O Hf Hf Hf Hf Hf O Hf Hf O O O O O O Hf O O Hf O O O Hf O O Hf O O O O Y O Y O O Mo Y O Y O Y O Y O O O O O Mo O O O", "tags": "10101110010010010110101010010010010000111011101000000100111001110110001011212111111121122221121212111121122121122222111111212111111121111221111111111111111111111111111", "positions_angstrom": [[3.691, 1.19, 9.976], [4.858, 1.587, 7.657], [5.802, 5.661, 10.14], [4.294, 5.002, 6.736], [3.108, 5.104, 11.189], [4.11, 10.45, 10.932], [3.805, 7.623, 10.095], [9.667, 4.363, 6.14], [8.791, 8.791, 8.283], [3.349, 5.372, 12.8], [9.619, 6.216, 7.803], [8.195, 3.984, 6.761], [4.897, 1.819, 14.314], [8.882, 0.385, 5.189], [7.023, 5.058, 6.404], [9.8, 4.343, 10.504], [2.601, 3.229, 5.924], [4.56, 4.658, 10.589], [7.232, 5.045, 10.533], [2.325, 1.642, 6.025], [2.69, 6.54, 10.578], [7.65, 1.052, 6.034], [5.676, 10.004, 10.938], [9.894, 7.629, 8.54], [0.168, 6.843, 14.459], [5.708, 5.776, 6.992], [1.197, 8.036, 6.264], [8.915, 6.605, 12.532], [0.794, 8.129, 7.861], [0.125, 5.529, 6.709], [5.251, 7.109, 10.728], [8.999, 10.402, 8.289], [2.305, 1.253, 7.628], [3.328, 9.095, 10.514], [0.942, 1.291, 5.282], [7.701, 0.554, 7.586], [5.988, 5.991, 8.58], [3.509, 1.893, 8.535], [7.923, 2.524, 10.729], [10.359, 8.794, 12.702], [6.556, 9.531, 12.237], [0.524, 9.231, 5.411], [0.003, 8.469, 14.38], [3.537, 0.953, 13.894], [9.706, 6.596, 18.806], [8.339, 3.732, 8.357], [9.604, 5.805, 13.796], [3.242, 3.494, 8.544], [4.696, 9.592, 7.101], [5.389, 7.23, 6.331], [7.774, 2.646, 5.982], [4.857, 0.524, 6.399], [4.173, 8.086, 7.008], [8.003, 8.98, 11.651], [3.883, 7.493, 8.502], [3.593, 0.827, 5.416], [8.289, 3.88, 10.001], [4.856, 3.218, 17.578], [9.318, 7.955, 11.711], [1.544, 5.079, 7.369], [6.196, 0.616, 5.501], [0.12, 2.336, 12.161], [1.859, 4.096, 11.143], [9.892, 7.569, 10.222], [0.556, 6.672, 5.643], [9.391, 0.297, 9.767], [6.733, 2.616, 15.815], [10.387, 0.167, 5.769], [2.803, 8.039, 6.148], [2.924, 4.26, 7.139], [0.323, 3.849, 11.647], [10.269, 0.291, 7.379], [5.056, 2.817, 21.673], [8.516, 1.1, 22.054], [6.157, 4.583, 22.988], [8.722, 1.706, 14.285], [1.882, 6.33, 23.964], [5.161, 6.413, 21.439], [6.46, 10.484, 15.737], [1.196, 6.787, 19.152], [5.213, 9.79, 19.3], [0.399, 2.019, 17.82], [6.972, 0.552, 12.816], [8.476, 8.132, 21.97], [9.567, 1.081, 23.742], [7.905, 4.449, 18.151], [9.029, 1.131, 17.968], [6.155, 1.083, 22.995], [8.353, 2.831, 24.089], [3.212, 8.081, 23.926], [7.045, 6.336, 22.369], [1.48, 0.451, 18.43], [5.462, 6.246, 17.173], [1.882, 9.827, 23.968], [4.051, 8.023, 22.046], [7.046, 2.832, 22.37], [1.0, 3.118, 20.742], [8.351, 6.325, 24.085], [1.11, 7.908, 20.707], [7.238, 10.124, 20.301], [4.634, 4.544, 19.897], [5.981, 0.994, 18.322], [9.569, 4.582, 23.73], [1.548, 8.528, 18.122], [5.376, 2.634, 19.504], [3.208, 1.079, 23.916], [0.13, 2.823, 23.026], [2.992, 1.696, 16.777], [7.045, 9.833, 22.373], [8.62, 4.413, 21.928], [2.805, 6.273, 22.141], [8.351, 9.827, 24.095], [0.13, 6.329, 23.029], [0.129, 9.827, 23.038], [6.155, 8.083, 22.996], [0.842, 4.576, 24.802], [4.208, 4.681, 22.095], [4.172, 1.011, 22.127], [4.972, 1.263, 16.574], [8.948, 4.877, 19.721], [4.808, 6.442, 19.008], [4.119, 1.101, 20.057], [9.567, 8.081, 23.738], [8.86, 1.032, 19.996], [3.21, 4.583, 23.914], [9.763, 9.696, 19.713], [0.433, 1.132, 20.775], [2.606, 9.902, 21.998], [7.232, 2.559, 20.327], [3.866, 8.139, 19.888], [2.138, 10.046, 16.703], [5.095, 9.769, 21.53], [0.842, 1.081, 24.811], [2.876, 3.807, 17.412], [3.692, 10.307, 15.074], [5.703, 5.8, 14.486], [0.55, 5.022, 20.339], [1.881, 2.828, 23.962], [0.841, 8.076, 24.81], [4.21, 9.786, 17.43], [1.208, 9.794, 20.102], [1.976, 2.998, 19.039], [2.848, 5.749, 18.339], [2.598, 2.925, 22.037], [6.244, 8.136, 18.836], [6.999, 4.821, 16.33], [0.34, 0.975, 16.067], [8.647, 0.228, 16.026], [0.954, 3.564, 16.616], [5.867, 8.693, 13.385], [3.972, 5.778, 14.451], [8.289, 8.099, 19.694], [6.834, 3.448, 13.164], [5.316, 8.67, 15.45], [3.711, 0.338, 12.43], [0.434, 2.638, 14.533], [8.659, 5.121, 14.881], [8.984, 0.971, 11.632], [3.48, 7.352, 14.99], [2.273, 1.885, 13.976], [3.332, 4.526, 15.508], [7.5, 6.155, 20.411], [0.089, 4.628, 13.114], [6.851, 2.048, 14.062], [9.798, 2.932, 19.522], [1.25, 9.136, 15.139], [9.109, 8.934, 15.05]]}, "structure_after_r2SCAN": {"cell_angstrom": [10.5, 10.5, 30.0], "elements": "O O Si O Si Si Si O O O O Si O O O O O O O Si O Si O Si O Si Si O O Si O Si O O O O O Si O O Si O Si Si O O Si O O O O Si Si O O O Si O Si O O O O O O O O Si O Si Si O O O O O Hf O O Hf Hf Hf O O Hf O O O O O Hf O O Hf Hf Hf Hf O O O O O Hf O Hf O O O Hf O O O O O O O Hf Hf Hf Hf Hf O Hf Hf O O O O O O Hf O O Hf O O O Hf O O Hf O O O O Y O Y O O Mo Y O Y O Y O Y O O O O O Mo O O O", "tags": "10101110010010010110101010010010010000111011101000000100111001110110001011212111111121122221121212111121122121122222111111212111111121111221111111111111111111111111111", "positions_angstrom": [[3.708, 1.215, 9.978], [4.858, 1.587, 7.657], [5.795, 5.668, 10.132], [4.294, 5.002, 6.736], [3.087, 5.176, 11.13], [4.161, 10.496, 10.94], [3.822, 7.661, 10.086], [9.667, 4.363, 6.14], [8.791, 8.791, 8.283], [3.33, 5.503, 12.723], [9.619, 6.216, 7.803], [8.195, 3.984, 6.761], [5.123, 2.07, 14.131], [8.882, 0.385, 5.189], [7.023, 5.058, 6.404], [9.779, 4.427, 10.501], [2.601, 3.229, 5.924], [4.532, 4.686, 10.561], [7.208, 5.022, 10.53], [2.325, 1.642, 6.025], [2.666, 6.608, 10.526], [7.65, 1.052, 6.034], [5.729, 10.087, 10.982], [9.894, 7.629, 8.54], [0.318, 7.032, 14.342], [5.708, 5.776, 6.992], [1.197, 8.036, 6.264], [8.955, 6.749, 12.537], [0.794, 8.129, 7.861], [0.125, 5.529, 6.709], [5.251, 7.117, 10.733], [8.999, 10.402, 8.289], [2.305, 1.253, 7.628], [3.389, 9.136, 10.533], [0.942, 1.291, 5.282], [7.701, 0.554, 7.586], [5.988, 5.991, 8.58], [3.509, 1.893, 8.535], [8.025, 2.51, 10.709], [10.405, 8.952, 12.58], [6.663, 9.673, 12.258], [0.524, 9.231, 5.411], [0.17, 8.663, 14.233], [3.73, 1.229, 13.799], [9.769, 6.907, 18.502], [8.339, 3.732, 8.357], [9.695, 5.99, 13.784], [3.242, 3.494, 8.544], [4.696, 9.592, 7.101], [5.389, 7.23, 6.331], [7.774, 2.646, 5.982], [4.857, 0.524, 6.399], [4.173, 8.086, 7.008], [8.048, 9.072, 11.592], [3.883, 7.493, 8.502], [3.593, 0.827, 5.416], [8.294, 3.891, 9.995], [5.075, 3.766, 17.311], [9.35, 8.059, 11.658], [1.544, 5.079, 7.369], [6.196, 0.616, 5.501], [0.194, 2.447, 12.174], [1.838, 4.182, 11.093], [9.918, 7.586, 10.206], [0.556, 6.672, 5.643], [9.444, 0.286, 9.752], [6.912, 2.917, 15.691], [10.387, 0.167, 5.769], [2.803, 8.039, 6.148], [2.924, 4.26, 7.139], [0.318, 3.954, 11.628], [10.269, 0.291, 7.379], [5.356, 3.385, 21.473], [8.804, 1.584, 21.904], [6.428, 5.116, 22.826], [8.955, 1.83, 14.299], [2.154, 6.863, 23.803], [5.426, 6.946, 21.27], [6.684, 10.796, 15.666], [1.303, 7.16, 18.787], [5.461, 10.344, 19.174], [0.766, 2.234, 17.784], [7.143, 0.687, 12.793], [8.743, 8.656, 21.815], [9.839, 1.614, 23.58], [7.58, 4.752, 18.276], [9.332, 1.498, 17.83], [6.427, 1.616, 22.833], [8.625, 3.364, 23.927], [3.483, 8.614, 23.764], [7.316, 6.869, 22.208], [1.886, 0.622, 18.37], [5.628, 6.89, 16.94], [2.154, 10.36, 23.806], [4.338, 8.552, 21.9], [7.317, 3.365, 22.208], [1.197, 3.646, 20.6], [8.623, 6.858, 23.923], [1.301, 8.297, 20.333], [7.488, 10.617, 20.148], [4.917, 5.102, 19.712], [6.253, 1.524, 18.142], [9.84, 5.114, 23.568], [1.677, 8.679, 17.536], [5.791, 3.273, 19.236], [3.479, 1.612, 23.754], [0.402, 3.356, 22.864], [3.198, 2.165, 16.706], [7.317, 10.366, 22.211], [8.903, 4.896, 21.75], [3.064, 6.819, 21.986], [8.622, 10.36, 23.934], [0.401, 6.862, 22.867], [0.401, 10.36, 22.876], [6.426, 8.616, 22.835], [1.114, 5.109, 24.64], [4.476, 5.215, 21.919], [4.463, 1.596, 21.937], [5.159, 1.62, 16.43], [9.064, 5.268, 19.533], [4.956, 6.994, 18.822], [4.478, 1.67, 19.889], [9.839, 8.614, 23.576], [9.101, 1.503, 19.841], [3.481, 5.116, 23.752], [10.007, 10.149, 19.617], [0.661, 1.646, 20.552], [2.838, 10.404, 21.833], [7.547, 3.014, 20.22], [4.082, 8.693, 19.757], [2.265, 10.266, 16.452], [5.343, 10.312, 21.404], [1.113, 1.614, 24.65], [3.05, 4.155, 17.281], [3.877, 10.661, 15.05], [5.704, 5.608, 14.404], [0.709, 5.492, 20.116], [2.153, 3.361, 23.801], [1.112, 8.609, 24.648], [4.465, 10.224, 17.347], [1.452, 10.249, 20.09], [2.222, 3.392, 18.953], [3.062, 6.187, 18.225], [2.854, 3.462, 21.865], [6.477, 8.637, 18.712], [7.011, 5.134, 16.239], [0.685, 1.093, 16.043], [8.866, 0.427, 15.998], [1.057, 3.771, 16.554], [6.068, 8.84, 13.461], [4.019, 6.072, 14.286], [8.544, 8.557, 19.518], [7.241, 3.585, 13.034], [5.53, 8.94, 15.546], [3.754, 0.418, 12.427], [0.621, 2.809, 14.486], [8.758, 5.395, 14.925], [9.151, 0.993, 11.61], [3.8, 7.748, 14.657], [2.514, 2.231, 13.892], [3.054, 5.181, 15.494], [7.785, 6.658, 20.299], [0.104, 4.757, 13.094], [7.106, 2.237, 13.998], [10.018, 3.396, 19.301], [1.473, 9.403, 14.788], [9.341, 9.138, 15.023]]}, "run_times": ["melt and quench of 2 cells with the learned potential PET-MAD, 64 runs (167 atoms): 3,238 to 5,527 s each on 4 vCPUs (AMD EPYC, Intel Xeon).", "r²SCAN relaxation, 128 runs (167 atoms): 131 to 953 s each on 16 vCPUs (AMD EPYC, Intel Xeon).", "HSE06 single point, 4 runs (167 atoms): 482 to 805 s each on 16 vCPUs (AMD EPYC, Intel Xeon)."]}